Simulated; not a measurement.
{"formula": "KNaGeO3", "space_group": "Pna2_1", "property": "second-order optical susceptibility", "method": {"name": "r²SCAN perturbation theory to third order, for the electrons at low frequency with the ions held", "program": "The DFT code, with our own scripts for the figures over directions", "known_error": "In our tests on 17 crystals with gaps over 1.5 eV in r²SCAN, a main entry was typically 15% from the one measured with infrared light and at worst 3 times it, in NaNO₂, and small entries were far rougher."}, "notes": ["The response has local fields but no excitons, and keeps r²SCAN's own gap, which is about 3.9 eV on its k-mesh, though a mesh can miss the band edges.", "d is half of χ⁽²⁾, in Voigt's notation with x, y and z along a, b and c. Symmetry, and Kleinman's at low frequency, gives the entries that aren't listed, and all change sign in the inverted crystal.", "A powder's d is Kurtz and Perry's root mean square over orientations, which ignores phase matching. The largest d is a size, without its sign.", "Miller's ratio is the powder's d over the cube of the mean linear susceptibility.", "The remaining notes are on the crystal's structure and ground state.", "The gap in r²SCAN is typically 20 to 30% too narrow, by our tests."], "structure": {"cell": {"a": 6.89, "b": 10.643, "c": 4.765}, "sites": [["K", "4a", 0.1153, 0.2351, 0], ["Na", "4a", 0.1221, 0.9175, 0.0165], ["Ge", "4a", 0.1296, 0.5501, 0.9772], ["O", "4a", 0.0839, 0.531, 0.6031], ["O", "4a", 0.1341, 0.7078, 0.0444], ["O", "4a", 0.1633, 0.9614, 0.5352]], "relaxed_in": "r²SCAN", "starting_structure": "a calculated one from the Materials Project"}, "values": {"powder_d_pm_per_V": 0.32, "largest_d_with_pump_and_harmonic_polarised_alike_pm_per_V": 0.56, "light_polarised_for_that_d": "at θ = 54° from z and φ = 90° from x", "d_pm_per_V": {"d32": 0.48, "d31": 0.04, "d33": 0.02}, "refractive_indices_for_light_polarised": {"along a": 1.633, "along b": 1.645, "along c": 1.645}, "miller_ratio_pm_per_V": 0.066}, "ground_state": {"method": "r²SCAN", "program": "dft", "energy_above_hull_meV_per_atom": 0, "magnetic_order": "none"}, "run_times": {"this_property": ["r²SCAN DFPT Raman tensors and χ⁽²⁾ with their ground state (24 atoms, 24 k-points, 60-point k-mesh for the density and further k-points of its own for the field's response): 4.0 min on 16 vCPUs (Intel Xeon)."]}}